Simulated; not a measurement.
{"formula": "CsCeMnO3", "space_group": "Cmcm", "property": "refractive index and optical absorption", "method": {"name": "r²SCAN+U by independent particles, moved to HSE06's gap, without excitons, local fields, phonons or spin–orbit coupling", "program": "dft", "known_error": "We have no test on magnets, and in our tests on 54 other crystals with direct gaps over 1.2 eV, it missed the refractive index measured below the gap by 3% on average."}, "notes": ["Spin–orbit coupling, which is left out, splits a partly filled f shell, and may change the gap and this spectrum markedly.", "The onsets share the error of HSE06's gap. In our tests on 44 magnetic insulators of 3d metals, HSE06 missed the measured gap, mostly an edge of absorption, by 0.7 eV on average, and was usually too wide.", "The remaining notes are on the crystal's structure and ground state.", "In our tests on oxides, the gap in r²SCAN with a U missed measured ones by 0.5 eV on average, and was about as often too wide as too narrow.", "r²SCAN+U can choose the wrong magnetic order, or give one to a crystal that really has none."], "caution": "Some of these results are doubtful; see the notes after them.", "values": {"refractive_index_at_long_wavelengths": 1.86, "electronic_permittivity": 3.45, "refractive_index_at_589_nm": 1.9, "refractive_index_at_589_nm_by_polarisation": {"along a": 1.96, "along b": 1.83, "along c": 1.92}, "birefringence_at_long_wavelengths": 0.113, "birefringence_at_589_nm": 0.127, "abbe_number": null, "onset_of_direct_absorption_at_1_per_μm_eV": 3.0, "onset_above_band_gap_eV": 0.59, "onset_of_direct_absorption_at_10_per_μm_eV": 4.99, "direct_absorption_at_589_nm_per_μm": 0, "efficiency_of_an_ideal_solar_cell_0.5_μm_thick_by_direct_absorption_percent": 4.2}, "structure": {"cell": {"a": 3.739, "b": 13.308, "c": 9.816}, "sites": [["Cs", "4c", 0, 0.2718, 0.25], ["Ce", "4a", 0, 0, 0], ["Mn", "4c", 0, 0.5462, 0.25], ["O", "4c", 0, 0.969, 0.25], ["O", "8f", 0, 0.397, 0.5637]], "relaxed_in": "r²SCAN+U (U = 1 eV on Ce and 1.7 eV on Mn)", "starting_structure": "a calculated one from the Open Quantum Materials Database"}, "ground_state": {"method": "r²SCAN+U", "program": "dft", "energy_above_hull_meV_per_atom": 66, "magnetic_order": "antiferromagnetic"}, "notes_on_the_results": {"notes": ["Every transition is moved up by 1.35 eV, which makes the least direct gap 2.42 eV, as in HSE06. That is also its band gap.", "The transition across r²SCAN+U's least direct gap is forbidden or nearly so: its Kane energy 2|p|²/m is under 0.01 eV. No transition at that point up to 3.0 eV higher has a mean Kane energy of 1 eV.", "Direct absorption that is under 1 per μm, but can still matter in a thick piece, begins at the least direct gap of 2.42 eV.", "Some polarisation reaches 1 per μm at 2.87 eV, and at 3.09 eV all of them do, a spread of 0.23 eV. By axis, it is first reached at 3.01 eV along a, 2.87 eV along b and 3.01 eV along c.", "Up to 9 eV, the mean ε₂, smoothed by 0.1 eV, has a peak of 0.38 at 3.2 eV.", "The mean index rises by 0.0424 from 656 to 486 nm, for an Abbe number of 21.3, which doesn't count, since the crystal absorbs at or near those wavelengths.", "Sunlight (AM1.5G) offers 7.3 mA/cm² above the band gap of 2.42 eV, of which a film 500 nm thick on a mirror, with no reflection at its front, absorbs 2.2. With only the radiative loss of a perfect absorber with that gap, a film's efficiency would be 4.2%. That is as uncertain as the absorption near the edge.", "The shift exceeds the gap that it corrects, so the strength of the absorption near the edge is uncertain. Where that absorption is strong, the index is uncertain too, even at long wavelengths. In a magnet one shift for all transitions is crude, and those within an ion's own shell, which colour many such crystals, are missing. Its magnetic order, with its orbitals, has less symmetry than the given structure, and so adds to any difference between polarisations. Domains, or warmth, would average that part out. r²SCAN+U misplaces the f levels of Ce, so the transitions from or to them are unreliable.", "The order of its spins splits polarisations that the given structure makes alike, so the spread of the onsets is unsure, and the birefringence may owe something to that order."]}, "run_times": {"this_property": ["HSE06 single point with band energies (24 atoms, 20 k-points, bands at 6 k-points, spin-polarised): 24 min on 16 vCPUs (Intel Xeon).", "r²SCAN+U single point with independent-particle optics, 2 runs (24 atoms, 96 k-points, spin-polarised): 99 s (1 k-point for the optics, 102 empty bands) and 69 min (162 empty bands, k·p interpolation between the k-points) on 16 vCPUs (Intel Xeon).", "Together these used 25 vCPU-hours."]}}